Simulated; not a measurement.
{"formula": "MnSiO3", "space_group": "P2_1/c", "property": "magnetic ground state among collinear orders", "method": {"name": "r²SCAN+U (U = 1.7 eV on Mn)", "program": "dft", "known_error": "On oxides and halides with a U in our tests, it told rightly whether a magnet has a net moment or is an antiferromagnet in 158 of 184, missed measured ordered moments by 0.3 μB on average, and gave an order to 10 of 11 that really have none. Its competing phases and elements may have used one too. Put on one zero, their energies agreed within 0.13 meV per atom in nine of ten, but about one magnetic run in fifty ended in another state."}, "notes": ["The moments are spins alone, and a site's is that within a sphere whose radius is about 0.4 of its atom's shortest bond.", "A label such as Mn1 counts that element's sites, in the structure's order.", "The measured crystal that matches it was made under high pressure, and may be only metastable at normal pressure.", "In our tests on oxides of divalent Mn or Ni, the gap in r²SCAN with a U was mostly too narrow, by up to 1.8 eV."], "caution": "Some of these results are doubtful; see the notes after them.", "structure": {"cell": {"a": 9.616, "b": 9.234, "c": 5.318, "beta": 102.89}, "sites": [["Mn", "4e", 0.2481, 0.0122, 0.4797], ["Mn", "4e", 0.249, 0.649, 0.4836], ["Si", "4e", 0.0505, 0.1653, 0.8004], ["Si", "4e", 0.4552, 0.1628, 0.2414], ["O", "4e", 0.1013, 0.213, 0.1081], ["O", "4e", 0.1225, 0.6593, 0.77], ["O", "4e", 0.1297, 0.0182, 0.7548], ["O", "4e", 0.3722, 0.6615, 0.1945], ["O", "4e", 0.3801, 0.0071, 0.2187], ["O", "4e", 0.3968, 0.2404, 0.4792]], "relaxed_in": "r²SCAN+U (U = 1.7 eV on Mn)", "starting_structure": "a measured one from the Crystallography Open Database"}, "values": {"magnetic_order": "antiferromagnetic", "kind_of_order_is_decided_in_this_method": true, "net_moment_μB_per_formula_unit": 0.0, "site_moments_μB": {"Mn1": [4.12, -4.12], "Mn2": [4.23, -4.23]}, "list_of_orders": [{"order": "the ground state's order (spins opposed in all of the Mn1–Mn2 pairs at 3.07 Å, all of the Mn2–Mn2 pairs at 3.24 Å, all of the Mn1–Mn1 pairs at 4.79 Å and all at 4.84 Å)", "energy_meV_per_magnetic_atom": -12.7}, {"order": "spins opposed in all of the Mn1–Mn2 pairs at 3.07 Å, all of the Mn2–Mn2 pairs at 3.24 Å, none of the Mn1–Mn1 pairs at 4.79 Å and all at 4.84 Å", "energy_meV_per_magnetic_atom": -12.5}, {"order": "spins opposed in all of the Mn1–Mn2 pairs at 3.07 Å, all of the Mn2–Mn2 pairs at 3.24 Å, all of the Mn1–Mn1 pairs at 4.79 Å and none at 4.84 Å", "energy_meV_per_magnetic_atom": -12.1}, {"order": "parallel spins", "energy_meV_per_magnetic_atom": 0}]}, "ground_state": {"method": "r²SCAN+U", "program": "dft", "energy_above_hull_meV_per_atom": 0}, "notes_on_the_results": {"notes": ["By their coarse meshes of k-points, the list's energies can be several meV off.", "Spins are opposed in all of the Mn1–Mn2 pairs at 3.03 Å and in all at 3.06 Å. The spins form alternating (1 0 −1) layers, 2.5 Å apart.", "This is the lowest state found from 54 collinear starts. The list's distances and energies, per Mn, are from rougher runs with fewer k-points, on the structure relaxed from parallel spins. With the two compared states relaxed and with the full k-points, this state lies 14.7 meV per Mn below parallel spins. The list leaves out further states, from −12.0 up."]}}